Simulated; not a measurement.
{"material": "amorphous Si₈₁N₁₉ at 2.289 g/cm³", "nominal_atomic_percent": {"N": 19.0, "Si": 81.0}, "how_its_cells_were_made": "Learned potentials (NEPs) cooled 6 melts of about 100 atoms (starting temperature 2700 to 3300 K) at 4.8 to 82 K/ps, at the stated density. Of several coolings of each, the amorphous one of lowest energy was annealed by the learned potential PET-MAD. The amorphous ones were 5 from NEP89 and 1 from the NEP fitted to PBEsol. VASP, in r²SCAN+rVV10 without spin, then relaxed each glass's atoms at 0 K. Springs hindered gas molecules from forming while it was hot. The density is an input. So fast a quench leaves far more dangling bonds than a real film has, and the composition may really crystallise or unmix.", "cells": 6, "density": {"method": "It's an input.", "g_per_cm3": 2.29}, "pressure": {"method": "The static pressure at that density, in r²SCAN+rVV10 by our DFT code.", "known_error": "It was within 1.5 GPa of VASP's in 19 films. It depends on the quench, and isn't a prediction of a deposited film's stress.", "gpa": -4.0}, "thermal_conductivity": {"method": "Calculated by the harmonic theory of Allen and Feldman, in r²SCAN+rVV10 without spin, by our plane-wave PAW DFT code. That relaxed each cell's atoms again at its volume, to 0.003 eV/Å, and found its force constants by perturbation theory, at 500 eV and the k-point (¼, ¼, ¼). They were interpolated to 4×4×4 wavevectors, with the long-ranged forces of the Born charges. Those forces are left out in cells 1, 2, 4, 5 and 6, where the filled and empty levels at that k-point, which may be a defect's, lie within 0.5 eV, and the levels there are smeared by 0.05 eV. A mode's diffusivity sums its couplings to the others by the heat flux, and we gave that sum's delta function a Gaussian's standard deviation of 1.1 to 1.2 meV, which is four spacings of the lower half of the modes. The modes have Bose–Einstein statistics, and the structure is frozen at every temperature. Anharmonicity, the long free paths of sound waves, any electrons' heat and a film's interfaces are left out.", "known_error": "It failed its check, and can read far too low. For 17 films of silicon nitride, silicon and carbon at room temperature, it gave a median 0.7 of the measured value, and 0.4 to 1.0 for eight in ten. It told them apart no better than one constant does. Hydrogenated silicon came out at a third of the measured value, and a bulk diamond-like carbon at under a tenth. Three carbon films read 0.8 to 1.5 at room temperature, and 0.4 to 0.9 at 100 K.", "numerical_tests": "In tests on ten networks' cells, more k-points moved the value at 300 K by 1% or less, and the Born charges' forces by up to 3%. Twice the atoms raised silicon's by 11%. VASP's force constants, with our own sum, agreed within about 1% in one cell.", "cautions": ["Some of these results are doubtful; see the notes after them."], "at_300_k_w_per_m_k": 0.748, "its_standard_error_over_the_cells": 0.01, "by_cell_at_300_k_w_per_m_k": {"1": 0.794, "2": 0.711, "3": 0.769, "4": 0.714, "5": 0.746, "6": 0.753}, "thermal_diffusivity_at_300_k_mm2_per_s": 0.445, "by_temperature_w_per_m_k": {"100 K": 0.43, "150 K": 0.579, "200 K": 0.665, "250 K": 0.716, "300 K": 0.748, "400 K": 0.784, "500 K": 0.802, "600 K": 0.812}, "notes_on_the_results": {"cautions": ["In cells 1 and 3, halving or doubling the Gaussian changes the value at 300 K by 11 to 12%.", "In every cell, halving or doubling the Gaussian changes the value at 100 K by 15 to 20%."]}}, "minimum_thermal_conductivity": {"method": "Cahill and Pohl's formula, for comparison, with the speeds of sound from Voigt's averages of VASP's r²SCAN+rVV10 elastic constants. For those a learned potential proposed how the ions follow a strain.", "known_error": "For 17 films, the value at 300 K was a median 0.75 of the measured one, and 0.55 to 1.5 for eight in ten. It told them apart no better than one constant does.", "longitudinal_and_transverse_speeds_km_per_s": [7.77, 4.73], "at_300_k_w_per_m_k": 1.1, "at_high_temperature_w_per_m_k": 1.4}, "thermodynamics": {"method": "Our harmonic sums over the same r²SCAN+rVV10 modes of our DFT code, at constant volume.", "known_error": "They weren't checked against measurements. They leave out anharmonicity, expansion, the glass transition and the configurational entropy.", "heat_capacity_j_per_g_k": {"100 K": 0.273, "150 K": 0.445, "200 K": 0.574, "250 K": 0.667, "300 K": 0.734, "400 K": 0.82, "500 K": 0.87, "600 K": 0.9}, "vibrational_entropy_at_300_k_j_per_k_and_mole_of_atoms": 17.8, "zero_point_energy_mev_per_atom": 71.2}, "vibrations": {"method": "Our sums over the same harmonic r²SCAN+rVV10 modes and Allen–Feldman diffusivities of our DFT code, with the cells pooled. A participation ratio is 1 where all atoms share a mode's energy equally.", "known_error": "They weren't checked against measurements. In four cells of various glasses, VASP's wavenumbers agreed within about 5 cm⁻¹ (root mean square). So small a cell describes the lowest band poorly, and overstates a localised mode's participation ratio.", "columns": ["per cent of the modes", "their mean diffusivity in mm²/s", "per cent of the conductivity at 300 K", "their mean participation ratio at Γ", "per cent of the infrared intensity at Γ, by the Born charges of cell 3"], "by_wavenumber_per_cm": {"0 to 100": [3.1, 1.951, 17.7, 0.34, 0.1], "100 to 200": [21.0, 0.628, 37.8, 0.48, 1.0], "200 to 300": [15.8, 0.547, 23.1, 0.5, 2.0], "300 to 400": [19.6, 0.315, 14.8, 0.45, 4.6], "400 to 500": [20.2, 0.134, 5.7, 0.31, 6.4], "500 to 600": [6.2, 0.047, 0.5, 0.15, 4.0], "600 to 700": [1.9, 0.018, 0.1, 0.1, 1.6], "700 to 800": [3.9, 0.023, 0.1, 0.06, 28.7], "800 to 900": [5.1, 0.033, 0.1, 0.07, 33.7], "900 to 1000": [2.8, 0.024, 0.0, 0.06, 14.8], "1000 to 1100": [0.4, 0.002, 0.0, 0.02, 3.2], "1100 to 1200": [0.1, 0.0, 0.0, 0.02, 0.0]}}, "run_times": ["r²SCAN+rVV10 relaxation, perturbation theory and Allen–Feldman sums in our DFT code, 5 runs (97 to 104 atoms): 609 to 1,706 s each on 16 vCPUs (AMD EPYC).", "r²SCAN+rVV10 relaxation, perturbation theory with a field and Allen–Feldman sums in our DFT code (103 atoms): 1,817 s on 16 vCPUs (AMD EPYC)."]}